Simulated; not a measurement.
{"formula": "Ca2Ru2Zn15", "space_group": "R-3m", "property": "magnetic ground state among collinear orders", "method": {"name": "r²SCAN", "program": "dft", "known_error": "On metals with no moment on V to Ni or in an f shell in our tests, it told rightly whether a magnet has a net moment or is an antiferromagnet in 4 of 7, gave moments to 7 of 18 that have no magnetic order, and made weak magnets' moments several times too large. Its competing phases and elements may have used any of our builds. Put on one zero, their energies agreed within 0.13 meV per atom in nine of ten, but about one magnetic run in fifty ended in another state."}, "notes": ["The moments are spins alone, and a site's is that within a sphere whose radius is about 0.4 of its atom's shortest bond.", "r²SCAN can give a metal moments that are too large, or that the real one lacks, and can choose the wrong order."], "caution": "Some of these results are doubtful; see the notes after them.", "values": {"magnetic_order": "antiferromagnetic", "kind_of_order_is_decided_in_this_method": false, "net_moment_μB_per_formula_unit": 0.0, "site_moments_μB": {"Ru": [0.52, -0.52]}, "list_of_orders": [{"order": "the ground state's order (spins opposed in 1/3 of the Ru–Ru pairs at 5.47 Å)", "energy_meV_per_magnetic_atom": -2.5}, {"order": "spins opposed in 2/3 of the Ru–Ru pairs at 5.47 Å", "energy_meV_per_magnetic_atom": -1.4}, {"order": "spins opposed in all of the Ru–Ru pairs at 5.47 Å (0.4 μB on Ru)", "energy_meV_per_magnetic_atom": -0.3}, {"order": "parallel spins", "energy_meV_per_magnetic_atom": 0}]}, "structure": {"cell": {"a": 8.954, "c": 12.797}, "sites": [["Ca", "6c", 0, 0, 0.3404], ["Ru", "6c", 0, 0, 0.0964], ["Zn", "9d", 0.5, 0, 0.5], ["Zn", "18f", 0.2878, 0, 0], ["Zn", "18h", 0.1644, 0.8356, 0.1807]], "relaxed_in": "r²SCAN", "starting_structure": "a calculated one from the Alexandria database"}, "ground_state": {"method": "r²SCAN", "program": "dft", "energy_above_hull_meV_per_atom": 46}, "notes_on_the_results": {"notes": ["By their coarse meshes of k-points, the list's energies can be several meV off.", "The magnetic order is undecided, since the lowest states are too close to rank with confidence. One of them has a net moment of 1.1 μB per formula unit, and the values are for another. Spins are parallel out to 2.47 Å, and opposed in 1/3 of the Ru–Ru pairs at 5.47 Å and in 1/3 at 6.70 Å. The spins form (101) layers 1.3 to 5.4 Å apart, two up and two down.", "This is the lowest state found from nine collinear starts. The list's distances and energies, per Ru, are from rougher runs with fewer k-points, on the structure relaxed from parallel spins. With the full k-points, and relaxed only where that promised a gain, this state lies 2.6 meV per Ru below parallel spins. Relaxing this order promised next to no gain, so its structure is the one to which the parallel start relaxed. The list leaves out the state without moments, which lies at +8.5.", "The ground state leaves out spin–orbit coupling, which is strong on Ru, and can change or remove the moments, and with them the order and any gap."]}}